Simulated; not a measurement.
{"formula": "LaYZnIn", "space_group": "F-43m", "property": "optical response and colour of a metal", "method": {"name": "r²SCAN", "program": "dft", "known_error": "In our tests on 21 metals, its reflectance near 633 nm missed the measured one by 4 percentage points in the median, but by 19 to 28 in copper, TiN and AuAl₂, and in an earlier test by 38 in VN."}, "notes": ["The spectrum is that of independent particles, without local fields or spin–orbit coupling. The free electrons' damping isn't calculated, but taken as 0.1 eV. The transitions between bands are smeared by 0.1 eV, and their lifetimes, which would smooth peaks and dips, are left out.", "A reflectance is a flat surface's at normal incidence, and the colour is that of its mirror reflection in daylight. They and ε are means over polarisations. The film is free-standing and has that mean ε, and the sunlight is AM1.5G. The sphere is far smaller than the wavelength, and a value for a range is a mean over photon energy. The dip is the lowest clear local minimum from 390 to 750 nm, and its place is only rough.", "r²SCAN misplaces the f levels of La, so the transitions from or to them are unreliable.", "The lowest plasmon is taken as the first energy at which ε₁ rises through zero with an ε₂ under 2, or under 5 if that zero is sharp. The strongest peak of energy loss can lie far higher. Over 8 eV ε₁ often grazes zero, so the plasmon can be many eV wide, and another zero could have counted. Its energy hasn't been tested against measurement."], "structure": {"cell": {"a": 7.562}, "sites": [["La", "4a", 0, 0, 0], ["Y", "4b", 0.5, 0.5, 0.5], ["Zn", "4c", 0.25, 0.25, 0.25], ["In", "4d", 0.75, 0.75, 0.75]], "relaxed_in": "r²SCAN", "starting_structure": "a calculated one from the Alexandria database"}, "values": {"unscreened_plasma_energy_of_free_electrons_eV": 3.22, "lowest_plasmon_eV": 11.93, "interband_onset_eV": null, "reflectance_percent": {"450 nm": 58, "550 nm": 55, "633 nm": 56, "650 nm": 56}, "permittivity_at_633_nm": {"ε1": 0.28, "ε2": 24}, "dip_in_reflectance": {"wavelength_nm": 550, "reflectance_percent": 54}, "interband_ε2": {"0.5 eV": 40, "0.75 eV": 25, "1 eV": 23, "1.25 eV": 28, "1.5 eV": 32, "2 eV": 23, "3 eV": 12, "5 eV": 5.3}, "colour_CIELAB": {"L*": 80, "a*": 0, "b*": -1, "C*": 1}, "sunlight_absorbed_by_an_opaque_piece_percent": 43, "daylight_through_a_10_nm_film_percent": 20, "absorption_of_a_small_sphere_in_water_um2_per_um3": {"400 to 700 nm": 15, "700 to 1350 nm": 4.4}, "mean_interband_ε2_from_800_to_2500_nm": 30}, "ground_state": {"method": "r²SCAN", "program": "dft", "energy_above_hull_meV_per_atom": 57, "magnetic_order": "none"}, "notes_on_the_results": {"notes": ["The mean ε₁ first rises through zero at 0.41 eV, but with an ε₂ of 35 that is too damped to count as a plasmon. The lowest zero that is sharp, or has little loss, is the plasmon at 11.93 eV.", "Up to 8 eV, the mean ε₂ of the transitions between bands has local peaks of 44 at 0.6 eV, 37 at 1.4 eV, 6.7 at 4.6 eV and 9.2 at 5.8 eV. It is already over 1 at 0.3 eV, the lowest energy that is looked at, so no onset is given. A clear window, in which it stays under 1 just above the plasmon, is looked for only where the plasmon lies under 5 eV.", "Between 0.5 and 5 eV, a small sphere of it in water absorbs with its most prominent peak at 4.16 eV, where its cross-section for each volume is 82 μm² per μm³ and ε is −2.3 + 5.2i. The sphere's plasmon needs ε₁ near −3.5 and a small ε₂."]}, "run_times": {"this_property": ["r²SCAN single point with independent-particle optics (4 atoms, 8×8×8 k-mesh, 73 bands, k·p interpolation between the k-points): 57 s on 4 vCPUs (Intel Xeon)."]}}